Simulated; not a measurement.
{"formula": "SrY2H8", "space_group": "Immm", "property": "refractive index and optical absorption", "method": {"name": "r²SCAN by independent particles, moved to HSE06's gap, without excitons, local fields, phonons or spin–orbit coupling", "program": "dft", "known_error": "In our tests on 54 crystals with direct gaps over 1.2 eV, it missed the refractive index measured below the gap by 3% on average, while Abbe numbers were about a quarter too high, and absorption near the edge was often only half the measured."}, "notes": ["The onsets share the error of HSE06's gap. In our tests on 150 semiconductors to which it gave 1 to 4 eV, HSE06 missed the measured gap by 0.3 eV on average, and was up to about 1 eV too narrow in ionic ones.", "Coordinates of k are in the reciprocal axes of the conventional cell.", "The remaining notes are on the crystal's structure and ground state.", "The gap in r²SCAN is typically 20 to 30% too narrow, by our tests."], "structure": {"cell": {"a": 3.69, "b": 5.481, "c": 11.204}, "sites": [["Sr", "2a", 0, 0, 0], ["Y", "4i", 0, 0, 0.3204], ["H", "4h", 0, 0.1999, 0.5], ["H", "4j", 0.5, 0, 0.1735], ["H", "8l", 0, 0.2813, 0.1633]], "relaxed_in": "r²SCAN", "starting_structure": "a guess, made by putting other elements into a known structure and scaling its cell"}, "values": {"refractive_index_at_long_wavelengths": 2.53, "electronic_permittivity": 6.42, "refractive_index_at_589_nm": 2.86, "refractive_index_at_589_nm_by_polarisation": {"along a": 2.81, "along b": 3.1, "along c": 2.64}, "birefringence_at_long_wavelengths": 0.205, "birefringence_at_589_nm": 0.46, "abbe_number": null, "onset_of_direct_absorption_at_1_per_μm_eV": 2.36, "onset_above_band_gap_eV": 0.67, "onset_of_direct_absorption_at_10_per_μm_eV": 2.77, "direct_absorption_at_589_nm_per_μm": 0, "efficiency_of_an_ideal_solar_cell_0.5_μm_thick_by_direct_absorption_percent": 10.0}, "ground_state": {"method": "r²SCAN", "program": "dft", "energy_above_hull_meV_per_atom": 35, "magnetic_order": "none"}, "notes_on_the_results": {"notes": ["Every transition is moved up by 0.41 eV, which makes the least direct gap 2.36 eV, as in HSE06. The band gap in HSE06 is 1.70 eV, and without phonons nothing is absorbed between the two.", "The transition across r²SCAN's least direct gap, at a point near k = (0, 0.3, 1), is allowed: its Kane energy 2|p|²/m is 3.76 eV, as a mean over polarisations (0.00 along a, 11 along b and 0.00 along c).", "Some polarisation reaches 1 per μm at 2.36 eV, and at 2.73 eV all of them do, a spread of 0.38 eV. By axis, it is first reached at 2.70 eV along a, 2.36 eV along b and 2.73 eV along c.", "Up to 9 eV, the mean ε₂, smoothed by 0.1 eV, has a peak of 10 at 3.6 eV.", "The mean index rises by 0.3876 from 656 to 486 nm, for an Abbe number of 4.8, which doesn't count, since the crystal absorbs at or near those wavelengths.", "Sunlight (AM1.5G) offers 22.5 mA/cm² above the band gap of 1.70 eV, of which a film 500 nm thick on a mirror, with no reflection at its front, absorbs 7.9 by direct transitions. With only the radiative loss of a perfect absorber with that gap, a film's efficiency would be 10.0%. With so indirect a gap a real film also absorbs with a phonon's help, as silicon does, and could be far more efficient."]}, "run_times": {"this_property": ["HSE06 single point with band energies (11 atoms, 135 k-points, bands at 7 k-points): 11 s on 16 vCPUs (Intel Xeon).", "r²SCAN single point with independent-particle optics (11 atoms, 135 k-points, 63 bands, k·p interpolation between the k-points): 25 s on 4 vCPUs (Intel Xeon).", "r²SCAN single point with independent-particle optics (11 atoms, 135 k-points, 1 k-point for the optics, 31 empty bands): 9 s on 4 vCPUs (Intel Xeon).", "Together these used 5.2 vCPU-minutes."]}}